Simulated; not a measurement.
{"formula": "BiMn2O5", "space_group": "Pbam", "property": "formation and cohesive energy", "units": {"formation energy": "eV per atom", "cohesive energy": "eV per atom"}, "notes": ["The measured volume is a single paper's, mostly at room temperature, and other papers' can differ from it by 1 or 2%.", "These energies are for 0 K, without zero-point motion, and without spin–orbit coupling unless their method names it.", "The starting structure is a measured one from the Crystallography Open Database, with 32 atoms in the primitive cell.", "The ground states with a U are in r²SCAN+U (U = 1.7 eV on Mn) and PBE+U (U = 3.9 eV on Mn).", "Each ground state has the lowest of a few collinear magnetic orders, which needn't be the real crystal's.", "A method without structure_from relaxed the crystal itself. Its time sums all of its runs on this crystal, with any search of magnetic orders. A method with structure_from starts from that ground state, whose runs its time leaves out, and so does one with relaxed_again_from, which then relaxes the crystal by its own method. Runs on elements and free atoms, which many crystals share, are mostly left out too. Machines differ, so like runs' times can differ severalfold. K-points are counted before symmetry."], "calculated": {"the local density approximation": [{"method": "LDA", "program": "our DFT code", "notes": ["Its PAW files were made for PBE, and in tests two programs' LDA formation energies typically differed by 0.01 eV per atom, and by 0.02 in oxides."], "values": {"formation energy": -1.821}, "volume_above_measured_percent": -6.3, "magnetic_order": "antiferromagnetic", "vCPU_hours": 12, "longest_run": "Our DFT code, LDA single point with band energies (64 atoms, 64 k-points, bands at 55 k-points, spin-polarised): 3.7 min on 16 vCPUs (Intel Xeon)"}], "GGAs": [{"method": "BLYP", "program": "our DFT code", "values": {"formation energy": -1.675}, "volume_above_measured_percent": 5.5, "magnetic_order": "antiferromagnetic", "vCPU_hours": 9.1, "longest_run": "Our DFT code, BLYP single point with band energies (64 atoms, 75 k-points, bands at 57 k-points, spin-polarised): 6.4 min on 16 vCPUs (Intel Xeon)"}, {"method": "PBE", "program": "our DFT code", "values": {"formation energy": -1.588}, "volume_above_measured_percent": 1.7, "magnetic_order": "antiferromagnetic", "vCPU_hours": 7.9, "longest_run": "Our DFT code, PBE single point with band energies (64 atoms, 75 k-points, bands at 52 k-points, spin-polarised): 2.1 min on 16 vCPUs (AMD EPYC)"}, {"method": "PBEsol", "program": "our DFT code", "values": {"formation energy": -1.633}, "volume_above_measured_percent": -2.8, "magnetic_order": "antiferromagnetic", "vCPU_hours": 13, "longest_run": "Our DFT code, PBEsol relaxation (64 atoms, 75 k-points, spin-polarised, 8 steps): 7.4 min on 16 vCPUs (Intel Xeon)"}, {"method": "revPBE", "program": "our DFT code", "values": {"formation energy": -1.461}, "volume_above_measured_percent": 4.4, "magnetic_order": "antiferromagnetic", "vCPU_hours": 9.9, "longest_run": "Our DFT code, revPBE single point with band energies (64 atoms, 64 k-points, bands at 17 k-points, spin-polarised): 2.2 min on 16 vCPUs (AMD EPYC)"}, {"method": "RPBE", "program": "our DFT code", "values": {"formation energy": -1.458}, "volume_above_measured_percent": 5.5, "magnetic_order": "antiferromagnetic", "vCPU_hours": 10, "longest_run": "Our DFT code, RPBE single point with band energies (64 atoms, 64 k-points, bands at 39 k-points, spin-polarised): 3.3 min on 16 vCPUs (AMD EPYC)"}], "GGAs with dispersion forces": [{"method": "BEEF-vdW", "program": "VASP 6.6.1", "values": {"formation energy": -1.641}, "volume_above_measured_percent": 3.9, "magnetic_order": "antiferromagnetic"}, {"method": "optB86b-vdW", "program": "VASP 6.6.1", "values": {"formation energy": -1.766}, "volume_above_measured_percent": -0.8, "magnetic_order": "antiferromagnetic"}, {"method": "optB88-vdW", "program": "VASP 6.6.1", "values": {"formation energy": -1.84}, "volume_above_measured_percent": 0.4, "magnetic_order": "antiferromagnetic"}, {"method": "PBE+D3", "program": "our DFT code", "values": {"formation energy": -1.649}, "volume_above_measured_percent": -0.4, "magnetic_order": "antiferromagnetic", "vCPU_hours": 9.0, "longest_run": "Our DFT code, PBE+D3 relaxation (64 atoms, 75 k-points, spin-polarised, 7 steps): 4.2 min on 16 vCPUs (Intel Xeon)"}, {"method": "rev-vdW-DF2", "program": "VASP 6.6.1", "values": {"formation energy": -1.749}, "volume_above_measured_percent": -0.5, "magnetic_order": "antiferromagnetic"}, {"method": "revPBE+D3", "program": "our DFT code", "caution": "Some of these results are doubtful; see the notes after them.", "values": {"formation energy": -1.567}, "volume_above_measured_percent": 0.1, "magnetic_order": "antiferromagnetic", "vCPU_hours": 8.0, "longest_run": "Our DFT code, revPBE+D3 single point with band energies (64 atoms, 75 k-points, bands at 52 k-points, spin-polarised): 2.7 min on 16 vCPUs (AMD EPYC)", "notes_on_the_results": {"notes": ["D3's coefficients change steeply with this crystal's size, which may have given it a false cell, energy, modulus or magnetic order."]}}, {"method": "rVV10", "program": "VASP 6.6.1", "values": {"formation energy": -1.797}, "volume_above_measured_percent": 2.4, "magnetic_order": "antiferromagnetic"}, {"method": "vdW-DF-cx", "program": "VASP 6.6.1", "values": {"formation energy": -1.707}, "volume_above_measured_percent": -1.9, "magnetic_order": "antiferromagnetic", "notes_on_the_results": {"notes": ["Its formation energy is from rhombohedral Bi (space group R-3m), antiferromagnetic fcc Mn (space group Fm-3m, not its usual form) and O₂ molecules."]}}, {"method": "vdW-DF2", "program": "VASP 6.6.1", "values": {"formation energy": -1.887}, "volume_above_measured_percent": 7.4, "magnetic_order": "antiferromagnetic"}, {"method": "vdW-DF3-opt2", "program": "VASP 6.6.1", "values": {"formation energy": -1.78}, "volume_above_measured_percent": -1.0, "magnetic_order": "antiferromagnetic", "notes_on_the_results": {"notes": ["Its formation energy is from rhombohedral Bi (space group R-3m), antiferromagnetic fcc Mn (space group Fm-3m, not its usual form) and O₂ molecules."]}}], "meta-GGAs": [{"method": "LAK", "program": "VASP 6.6.1", "values": {"formation energy": -1.902}, "volume_above_measured_percent": 4.0, "magnetic_order": "antiferromagnetic"}, {"method": "MS2", "program": "VASP 6.6.1", "values": {"formation energy": -1.797}, "volume_above_measured_percent": -1.2, "magnetic_order": "antiferromagnetic", "notes_on_the_results": {"notes": ["Its formation energy is from rhombohedral Bi (space group R-3m), antiferromagnetic distorted δ-Mn (space group I4/mmm, not its usual form) and O₂ molecules."]}}, {"method": "revTPSS", "program": "VASP 6.6.1", "notes": ["In our tests this functional took one or more elements, which it isn't run on, to energies that seem too low by over 0.1 eV per atom. A compound could do the same."], "values": {"formation energy": -1.647}, "volume_above_measured_percent": -0.7, "magnetic_order": "antiferromagnetic"}, {"method": "r²SCAN", "program": "our DFT code", "values": {"formation energy": -1.871, "cohesive energy": 4.74}, "volume_above_measured_percent": -0.4, "magnetic_order": "antiferromagnetic", "vCPU_hours": 8.0, "H100_GPU_hours": 0.0049, "longest_run": "Our DFT code, r²SCAN single point (64 atoms, 64 k-points, spin-polarised): 9.4 min on 4 vCPUs (Intel Xeon Platinum 8375C)", "notes_on_the_results": {"notes": ["Its formation energy is from rhombohedral Bi (space group R-3m), antiferromagnetic δ-Mn (space group Im-3m, lower in r²SCAN than its usual form) and O₂ molecules."]}}, {"method": "r²SCAN", "program": "VASP 6.6.1", "values": {"formation energy": -1.878, "cohesive energy": 4.72}, "volume_above_measured_percent": -0.3, "magnetic_order": "antiferromagnetic", "notes_on_the_results": {"notes": ["Its formation energy is from rhombohedral Bi (space group R-3m), antiferromagnetic δ-Mn (space group Im-3m, lower in r²SCAN than its usual form) and O₂ molecules."]}}, {"method": "r²SCAN+D3", "program": "our DFT code", "values": {"formation energy": -1.906}, "volume_above_measured_percent": -1.3, "magnetic_order": "antiferromagnetic", "vCPU_hours": 11, "longest_run": "Our DFT code, r²SCAN+D3 single point with band energies (64 atoms, 64 k-points, bands at 28 k-points, spin-polarised): 3.7 min on 16 vCPUs (Intel Xeon)"}, {"method": "r²SCAN+D4", "program": "our DFT code", "values": {"formation energy": -1.93}, "volume_above_measured_percent": -1.3, "magnetic_order": "antiferromagnetic", "vCPU_hours": 13, "longest_run": "Our DFT code, r²SCAN+D4 single point with band energies (64 atoms, 64 k-points, bands at 59 k-points, spin-polarised): 13 min on 16 vCPUs (Intel Xeon)"}, {"method": "r²SCAN+rVV10", "program": "our DFT code", "values": {"formation energy": -1.935, "cohesive energy": 4.9}, "volume_above_measured_percent": -1.6, "magnetic_order": "antiferromagnetic", "vCPU_hours": 13, "longest_run": "Our DFT code, r²SCAN+rVV10 single point with band energies (64 atoms, 75 k-points, bands at 41 k-points, spin-polarised): 9.9 min on 16 vCPUs (Intel Xeon)", "notes_on_the_results": {"notes": ["Its formation energy is from rhombohedral Bi (space group R-3m), antiferromagnetic δ-Mn (space group Im-3m, lower in r²SCAN+rVV10 than its usual form) and O₂ molecules."]}}, {"method": "SCAN", "program": "VASP 6.6.1", "values": {"formation energy": -1.862}, "volume_above_measured_percent": -1.0, "magnetic_order": "antiferromagnetic"}, {"method": "r²SCAN+rVV10, corrected for spin–orbit coupling", "program": "our DFT code", "structure_from": "r²SCAN+rVV10", "spin_orbit_shift_from": {"formation energy": "r²SCAN+rVV10+SOC in our DFT code"}, "values": {"formation energy": -1.871}, "vCPU_hours": 4.7, "longest_run": "Our DFT code, r²SCAN+rVV10+SOC single point with band energies (64 atoms, 16 k-points, bands at 13 k-points): 18 min on 16 vCPUs (AMD EPYC)", "notes_on_the_results": {"notes": ["Its formation energy is from rhombohedral Bi (space group R-3m), antiferromagnetic δ-Mn (space group Im-3m, lower in r²SCAN+rVV10 than its usual form) and O₂ molecules."]}}, {"method": "r²SCAN, corrected for spin–orbit coupling", "program": "our DFT code", "structure_from": "r²SCAN", "spin_orbit_shift_from": {"formation energy": "r²SCAN+SOC in our DFT code"}, "values": {"formation energy": -1.806}, "vCPU_hours": 5.8, "longest_run": "Our DFT code, r²SCAN+SOC single point with band energies (64 atoms, 16 k-points, bands at 12 k-points): 22 min on 16 vCPUs (AMD EPYC)", "notes_on_the_results": {"notes": ["Its formation energy is from rhombohedral Bi (space group R-3m), antiferromagnetic δ-Mn (space group Im-3m, lower in r²SCAN than its usual form) and O₂ molecules."]}}], "functionals with a Hubbard U": [{"method": "PBE+U", "program": "our DFT code", "is_fitted_to_such_measurements": true, "notes": ["The reference energies of O₂, F₂, Cl₂ and each metal with a U, and most values of U, were fitted to measured formation enthalpies, which may have included this crystal's."], "values": {"formation energy": -1.785}, "volume_above_measured_percent": 5.1, "magnetic_order": "ferromagnetic", "vCPU_hours": 4.4, "longest_run": "Our DFT code, PBE+U single point with band energies (32 atoms, 128 k-points, bands at 94 k-points, spin-polarised): 84 s on 16 vCPUs (AMD EPYC)"}, {"method": "r²SCAN+U", "program": "our DFT code", "is_fitted_to_such_measurements": true, "notes": ["The reference energies of O₂, F₂, Cl₂ and each metal with a U, and most values of U, were fitted to measured formation enthalpies, which may have included this crystal's."], "values": {"formation energy": -1.814}, "volume_above_measured_percent": 0.9, "magnetic_order": "antiferromagnetic", "vCPU_hours": 13, "longest_run": "Our DFT code, r²SCAN+U single point with band energies (64 atoms, 60 k-points, bands at 81 k-points, spin-polarised): 8.2 min on 16 vCPUs (Intel Xeon)"}, {"method": "r²SCAN+U, corrected for spin–orbit coupling", "program": "our DFT code", "structure_from": "r²SCAN+U", "spin_orbit_shift_from": {"formation energy": "r²SCAN+U+SOC in our DFT code"}, "is_fitted_to_such_measurements": true, "notes": ["The reference energies of O₂, F₂, Cl₂ and each metal with a U, and most values of U, were fitted to measured formation enthalpies, which may have included this crystal's."], "values": {"formation energy": -1.75}, "vCPU_hours": 7.3, "longest_run": "Our DFT code, r²SCAN+U+SOC single point with band energies (64 atoms, 8 k-points, bands at 12 k-points): 14 min on 32 vCPUs (Intel Xeon)"}], "hybrid functionals": [{"method": "B3LYP", "program": "our DFT code", "values": {"formation energy": -1.764}, "volume_above_measured_percent": 3.2, "magnetic_order": "antiferromagnetic", "vCPU_hours": 22, "H100_GPU_hours": 0.0026, "longest_run": "Our DFT code, r²SCAN single point (64 atoms, 64 k-points, spin-polarised): 9.4 min on 4 vCPUs (Intel Xeon Platinum 8375C)"}, {"method": "HSE06", "program": "our DFT code", "values": {"formation energy": -1.613}, "volume_above_measured_percent": 0.0, "magnetic_order": "antiferromagnetic", "vCPU_hours": 23, "H100_GPU_hours": 0.0026, "longest_run": "Our DFT code, r²SCAN single point (64 atoms, 64 k-points, spin-polarised): 9.4 min on 4 vCPUs (Intel Xeon Platinum 8375C)"}, {"method": "HSEsol", "program": "our DFT code", "values": {"formation energy": -1.719}, "volume_above_measured_percent": -3.0, "magnetic_order": "antiferromagnetic", "vCPU_hours": 47, "H100_GPU_hours": 0.0026, "longest_run": "Our DFT code, HSEsol relaxation (64 atoms, 6 k-points, spin-polarised, 7 steps): 28 min on 32 vCPUs (AMD EPYC)"}, {"method": "PBE0", "program": "our DFT code", "values": {"formation energy": -1.629}, "volume_above_measured_percent": -0.1, "magnetic_order": "antiferromagnetic", "vCPU_hours": 22, "H100_GPU_hours": 0.0026, "longest_run": "Our DFT code, r²SCAN single point (64 atoms, 64 k-points, spin-polarised): 9.4 min on 4 vCPUs (Intel Xeon Platinum 8375C)"}, {"method": "r²SCAN0", "program": "our DFT code", "values": {"formation energy": -1.719}, "volume_above_measured_percent": -1.3, "magnetic_order": "antiferromagnetic", "vCPU_hours": 21, "H100_GPU_hours": 0.0026, "longest_run": "Our DFT code, r²SCAN single point (64 atoms, 64 k-points, spin-polarised): 9.4 min on 4 vCPUs (Intel Xeon Platinum 8375C)"}, {"method": "r²SCANh", "program": "our DFT code", "values": {"formation energy": -1.82}, "volume_above_measured_percent": -0.7, "magnetic_order": "antiferromagnetic", "vCPU_hours": 25, "H100_GPU_hours": 0.0026, "longest_run": "Our DFT code, r²SCANh single point (64 atoms, 6 k-points, spin-polarised): 15 min on 32 vCPUs (Intel Xeon)"}, {"method": "HSE06, corrected for spin–orbit coupling", "program": "our DFT code", "structure_from": "HSE06", "spin_orbit_shift_from": {"formation energy": "r²SCAN+SOC in our DFT code"}, "values": {"formation energy": -1.549}, "vCPU_hours": 5.2, "longest_run": "Our DFT code, r²SCAN+SOC single point with band energies (64 atoms, 8 k-points, bands at 10 k-points): 19 min on 16 vCPUs (Intel Xeon)"}]}, "without_a_value": [{"methods": ["AM05 in VASP"], "why": "It ran, and gave no value of this that we count. Its report says: Elemental O couldn't be calculated in AM05, so there is no formation energy."}, {"methods": ["OFR2 in VASP"], "why": "Our set-up doesn't run it."}], "notes_on_the_results": {"notes_on_several_methods": [{"methods": ["BLYP", "PBE", "PBEsol", "revPBE", "RPBE", "BEEF-vdW"], "note": "Its formation energy is from rhombohedral Bi (space group R-3m), α-Mn (space group I-43m, taken as ferrimagnetic, unlike the real metal) and O₂ molecules."}, {"methods": ["optB86b-vdW", "optB88-vdW", "PBE+D3", "rev-vdW-DF2", "revPBE+D3", "rVV10", "vdW-DF2", "revTPSS"], "note": "Its formation energy is from rhombohedral Bi (space group R-3m), antiferromagnetic γ-Mn (space group I4/mmm, not its usual form) and O₂ molecules."}, {"methods": ["LAK", "r²SCAN+D3", "r²SCAN+D4", "SCAN", "B3LYP", "HSE06", "HSEsol", "PBE0", "r²SCAN0", "r²SCANh", "HSE06, corrected for spin–orbit coupling"], "note": "Its formation energy is from rhombohedral Bi (space group R-3m), antiferromagnetic δ-Mn (space group Im-3m, not its usual form) and O₂ molecules."}]}}